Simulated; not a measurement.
{"material": "amorphous Zr₃₇La₃₁Al₂₅Nb₇ oxide", "nominal_atomic_percent": {"Al": 9.07, "La": 11.25, "Nb": 2.54, "O": 63.7, "Zr": 13.43}, "how_its_cells_were_made": "The learned potential PET-MAD-S 1.6 cooled 6 melts of about 99 atoms (starting temperature 3800 to 4500 K) at 84 to 98 K/ps, with its pressure corrected to DFT's, to 45% of their starting temperature, and then to 300 K in a few ps. VASP, in r²SCAN+rVV10 without spin, then relaxed each glass's atoms and volume at 0 K. Springs kept the hot anions from pairing. So fast a quench leaves more disorder than a real glass has, and the composition may really crystallise or unmix.", "cell": "Number 3 of 6. One cell's values scatter about the glass's.", "atoms_in_the_cell": {"Al": 9, "La": 11, "Nb": 2, "O": 63, "Zr": 14}, "structure": {"method": "A learned potential's quench, last relaxed in r²SCAN+rVV10 by our DFT code.", "cubic_cell_side_angstrom": 11.014, "positions_angstrom": {"Al": [[4.65, 5.63, 4.39], [3.08, 8.03, 0.77], [9.77, 5.18, 4.35], [2.71, 7.98, 3.51], [10.73, 3.29, 2.57], [5.84, 0.88, 8.27], [6.66, 9.22, 0.07], [9.12, 10.03, 4.95], [1.47, 1.55, 4.58]], "La": [[8.74, 1.94, 10.6], [7.69, 7.66, 3.2], [7.25, 0.49, 2.99], [8.42, 2.54, 6.05], [2.86, 4.56, 1.73], [1.68, 4.92, 5.59], [5.31, 9.4, 6.05], [5.79, 4.14, 8.61], [8.55, 8.95, 7.82], [1.88, 6.87, 8.84], [4.63, 2.34, 5.26]], "Nb": [[5.78, 5.92, 0.83], [7.0, 6.13, 6.05]], "O": [[5.16, 0.3, 1.59], [9.87, 7.08, 9.02], [9.82, 6.8, 3.66], [10.57, 5.86, 0.56], [4.08, 5.82, 8.52], [8.73, 6.84, 6.5], [6.73, 2.66, 4.01], [5.33, 5.55, 2.64], [4.38, 0.14, 7.34], [1.6, 10.27, 7.59], [0.98, 8.51, 3.69], [5.2, 4.16, 0.23], [9.37, 9.79, 3.18], [9.37, 3.29, 1.37], [8.02, 8.51, 10.13], [1.24, 7.27, 6.6], [6.63, 2.13, 9.67], [5.83, 7.08, 4.79], [0.92, 3.34, 1.18], [10.05, 10.41, 9.42], [4.62, 0.8, 9.7], [7.86, 5.38, 4.4], [1.93, 0.49, 9.84], [6.65, 6.14, 9.99], [7.61, 9.14, 5.13], [5.24, 9.25, 10.05], [8.68, 0.69, 4.88], [7.7, 4.69, 7.32], [3.17, 9.33, 4.72], [3.06, 1.32, 3.88], [6.4, 7.46, 7.45], [10.28, 4.69, 5.95], [0.44, 4.81, 3.39], [9.34, 3.5, 3.79], [2.06, 10.93, 1.83], [7.67, 5.51, 1.37], [6.08, 2.28, 7.15], [3.64, 4.13, 4.09], [7.74, 10.53, 0.68], [3.28, 2.31, 0.8], [9.81, 1.68, 7.69], [0.84, 10.93, 4.76], [1.99, 5.17, 10.56], [2.52, 8.71, 10.28], [0.41, 1.77, 3.16], [0.29, 9.01, 1.22], [5.4, 0.02, 4.29], [4.23, 6.81, 0.13], [1.8, 2.64, 5.88], [0.13, 2.22, 9.99], [3.79, 8.5, 7.88], [9.17, 7.81, 1.22], [3.73, 8.77, 2.23], [6.99, 2.31, 1.36], [3.15, 6.57, 4.41], [6.39, 7.9, 1.23], [2.09, 6.95, 1.85], [9.18, 4.57, 9.68], [6.96, 10.59, 7.87], [10.24, 9.46, 6.17], [0.54, 4.89, 8.35], [10.43, 0.43, 1.03], [5.42, 4.88, 5.95]], "Zr": [[3.38, 10.28, 8.99], [7.7, 3.8, 2.6], [1.46, 1.4, 0.56], [0.02, 7.17, 2.11], [0.28, 10.5, 2.8], [0.25, 4.3, 10.38], [9.62, 9.65, 0.27], [5.2, 1.88, 0.31], [8.73, 6.49, 10.68], [9.67, 5.45, 7.77], [3.83, 10.72, 3.01], [1.25, 9.15, 5.89], [5.1, 7.45, 9.01], [0.27, 0.66, 8.47]]}}, "density": {"method": "The volume that VASP's r²SCAN+rVV10 gave after the learned potential's quench.", "known_error": "It was 4% from the measured density (root mean square) in 45 oxide glasses and dense films.", "g_per_cm3": 5.27}, "thermal_conductivity": {"method": "Calculated by the harmonic theory of Allen and Feldman, in r²SCAN+rVV10 without spin, by our plane-wave PAW DFT code. That relaxed the cell's atoms again at its volume, to 0.003 eV/Å, and found its force constants by perturbation theory, at 500 eV and Γ. They were interpolated to 4×4×4 wavevectors, with the long-ranged forces of the Born charges. A mode's diffusivity sums its couplings to the others by the heat flux, and we gave that sum's delta function a Gaussian's standard deviation of 1.1 meV, which is four spacings of the lower half of the modes. The modes have Bose–Einstein statistics, and the structure is frozen at every temperature. Anharmonicity, the long free paths of sound waves, any electrons' heat and a film's interfaces are left out.", "known_error": "It usually reads low, and it failed its check on films. For about 55 bulk oxide glasses at room temperature, it gave a median 0.8 of the measured value, and 0.65 to 1.1 for eight in ten. About a quarter of those were measured as diffusivities, which we multiplied by our own heat capacities. For 19 oxide and nitride films the median was 0.8 too, but that range was 0.5 to 1.6, and it predicted the changes between one laboratory's films no better than assuming none. In–Zn and In–Ga–Zn oxides read 0.45 to 0.75, and no oxide of Hf or Zr could be checked. Other temperatures are nearly unchecked, and the cold values can be much lower still, as Si₃N₄'s was at 100 K.", "at_300_k_w_per_m_k": 0.819, "along_x_y_and_z_at_300_k_w_per_m_k": [0.857, 0.799, 0.802], "by_temperature_w_per_m_k": {"100 K": 0.392, "150 K": 0.556, "200 K": 0.676, "250 K": 0.76, "300 K": 0.819, "400 K": 0.892, "500 K": 0.932, "600 K": 0.956}}, "dielectric_response": {"method": "Perturbation theory in r²SCAN+rVV10 by our DFT code, on a shifted 2×2×2 mesh, with the ions' part from the harmonic modes at Γ. One soft mode can dominate that part in a cell.", "known_error": "These weren't themselves checked against measurements. In 356 oxide cells both constants were a median 2% above those of a method in VASP, whose static constant erred by about 25% against measured oxides. That one was 1.6 to 1.8 times too high for five of nine films with much La or Zr, and only 0.4 to 0.6 of the four highest measured constants, those of Nb₂O₅, SrTa₂O₆, LaLuO₃ and a bismuth borate.", "electronic_dielectric_constant": 4.12, "static_dielectric_constant": 19.7, "mean_born_charges_e": {"Al": 2.88, "La": 4.14, "Nb": 5.81, "O": -2.42, "Zr": 4.93}}, "run_times": ["r²SCAN+rVV10 relaxation, perturbation theory with a field and Allen–Feldman sums in our DFT code (99 atoms): 531 s on 16 vCPUs (AMD EPYC)."]}